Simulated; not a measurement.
{"formula": "CsY5S8", "space_group": "C2/m", "property": "effective masses", "method": {"name": "r²SCAN+rVV10 without spin–orbit coupling or phonons, as the bare bands' conductivity masses, averaged over each edge's carriers at 300 K", "program": "The DFT code and BoltzTraP2 26.3.1", "known_error": "In our tests against HSE06 with spin–orbit coupling, r²SCAN's mean masses were 8% off for the electrons of 12 semiconductors and 13% off for the holes of nine, which were mostly too light."}, "notes": ["A carrier's mass is the harmonic mean over directions.", "The distance to the next band is the least at one k-point, among the states within 0.1 eV of the edge.", "Coordinates of k are in the reciprocal axes of the conventional cell.", "The remaining notes are on the crystal's structure and ground state.", "The gap in r²SCAN+rVV10 is typically 20 to 30% too narrow, by our tests."], "structure": {"cell": {"a": 20.308, "b": 3.985, "c": 9.593, "beta": 103.62}, "sites": [["Cs", "2a", 0, 0, 0], ["Y", "2d", 0, 0.5, 0.5], ["Y", "4i", 0.1563, 0, 0.4466], ["Y", "4i", 0.2012, 0, 0.8407], ["S", "4i", 0.0781, 0, 0.6453], ["S", "4i", 0.273, 0, 0.3557], ["S", "4i", 0.3294, 0, 0.0022], ["S", "4i", 0.4179, 0, 0.6898]], "relaxed_in": "r²SCAN+rVV10", "starting_structure": "a calculated one from the Alexandria database"}, "values": {"electron_mass_mₑ": 0.71, "electron_masses_by_direction_mₑ": {"along b": 0.31, "at 29° from the normal to the ab plane": 1.6, "at 7° from [10−1]": 2.6}, "electron_density_of_states_mass_mₑ": 1.0, "effective_density_of_conduction_states_at_300_K_per_cm3": 2.5e+19, "conduction_bottom_at": "zone-boundary point k = (1, 0, 0)", "distance_to_the_next_conduction_band_eV": 0.35, "hole_mass_mₑ": 1.7, "hole_masses_by_direction_mₑ": {"along b": 1.5, "at 3° from the normal to the bc plane": 1.5, "at 3° from c": 2.5}, "hole_density_of_states_mass_mₑ": 3.0, "effective_density_of_valence_states_at_300_K_per_cm3": 1.3e+20, "valence_top_at": "Γ", "distance_to_the_next_valence_band_eV": 0.0}, "ground_state": {"method": "r²SCAN+rVV10", "program": "dft", "energy_above_hull_meV_per_atom": 21, "magnetic_order": "none"}, "run_times": {"this_property": ["r²SCAN+rVV10 single point with band energies, 6 runs (14 atoms, 24 k-points): from 8 s (bands at 255 k-points) to 35 s (bands at 320 k-points) on 16 vCPUs, summing to 2.0 min.", "BoltzTraP2, band interpolation and Boltzmann transport (14 atoms, 7 bands, 801 irreducible k-points): 24 s on 4 vCPUs (Intel Xeon).", "Together these used 34 vCPU-minutes."]}}